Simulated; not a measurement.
{"formula": "Sn4GeS6", "space_group": "Cc", "property": "Mössbauer parameters", "of": {"nucleus": "119Sn"}, "method": {"name": "r²SCAN+rVV10", "program": "dft", "known_error": "In our tests its isomer shifts missed 27 measured ones by 0.12 mm/s on average, and its splittings were typically a quarter off, and too large for tin(II)."}, "notes": ["The parameters are for atoms at rest. Velocities are for the γ ray of 23.87 keV. The splitting has the sign of eQVzz, for the excited level's tabulated quadrupole moment Q of −132 mb (Stone, IAEA, INDC(NDS)-0833, 2021). A site's number counts its element's sites in the structure's order.", "The isomer shift is against CaSnO₃ or SnO₂, from the density at the nucleus by a straight line that is fitted to the measured shifts of 27 sites. How well it ranks similar crystals hasn't been tested.", "Spin–orbit coupling is left out, which can move the gradients at and beside Sn. In our tests it moved some heavy elements' by next to nothing, and Bi's in Bi₂Se₃ by over half.", "The remaining notes are on the crystal's structure and ground state.", "The gap in r²SCAN+rVV10 is typically 20 to 30% too narrow, by our tests."], "values": {"sites": {"Sn1": {"isomer_shift_mm_per_s": 3.39, "quadrupole_splitting_mm_per_s": 1.76, "Vzz_1e21_V_per_m2": -20.1, "asymmetry": 0.58, "Vzz_axis": "at 17° to its shortest bond (to S)"}, "Sn2": {"isomer_shift_mm_per_s": 3.58, "quadrupole_splitting_mm_per_s": 0.78, "Vzz_1e21_V_per_m2": -9.02, "asymmetry": 0.48, "Vzz_axis": "at 48° to its shortest bond (to S)"}, "Sn3": {"isomer_shift_mm_per_s": 3.41, "quadrupole_splitting_mm_per_s": 1.72, "Vzz_1e21_V_per_m2": -20.6, "asymmetry": 0.21, "Vzz_axis": "at 15° to its shortest bond (to S)"}, "Sn4": {"isomer_shift_mm_per_s": 3.5, "quadrupole_splitting_mm_per_s": 1.06, "Vzz_1e21_V_per_m2": -12.6, "asymmetry": 0.31, "Vzz_axis": "at 36° to its shortest bond (to S)"}}, "mean_isomer_shift_mm_per_s": 3.47}, "structure": {"cell": {"a": 16.322, "b": 6.923, "c": 13.354, "beta": 125.59}, "sites": [["Sn", "4a", 0, 0.043, 0], ["Sn", "4a", 0.0267, 0.4002, 0.2954], ["Sn", "4a", 0.1804, 0.1948, 0.8034], ["Sn", "4a", 0.3247, 0.3132, 0.1936], ["Ge", "4a", 0.2692, 0.2077, 0.5893], ["S", "4a", 0.0296, 0.223, 0.845], ["S", "4a", 0.1093, 0.2663, 0.5205], ["S", "4a", 0.1441, 0.1423, 0.2146], ["S", "4a", 0.3124, 0.4559, 0.5287], ["S", "4a", 0.3078, 0.0609, 0.0319], ["S", "4a", 0.3632, 0.1766, 0.7916]], "relaxed_in": "r²SCAN+rVV10", "starting_structure": "a calculated one from the Alexandria database"}, "ground_state": {"method": "r²SCAN+rVV10", "program": "dft", "energy_above_hull_meV_per_atom": 110, "magnetic_order": "none"}, "notes_on_the_results": {"notes": ["By Löwdin's projections, Sn1's valence shell holds 1.80 s and 1.72 p electrons, of which the p orbital along the axis of Vzz holds 0.69 electrons, and the two across it 0.52 each on average; Sn3's valence shell holds 1.81 s and 1.74 p electrons, of which the p orbital along the axis of Vzz holds 0.69 electrons, and the two across it 0.52 each on average; Sn4's valence shell holds 1.84 s and 1.65 p electrons, of which the p orbital along the axis of Vzz holds 0.65 electrons, and the two across it 0.50 each on average. These counts move charge from anions to cations, so they compare only between sites with like neighbours, and to about 0.03 electron. In our tests an imbalance of under 0.2 electron followed the gradient poorly. In a few test crystals an s electron was worth about +3.6 mm/s of shift, and a p electron −0.4."]}, "run_times": {"this_property": ["r²SCAN+rVV10 single point with electric field gradients (22 atoms, 72 k-points): 26 s on 16 vCPUs (AMD EPYC).", "r²SCAN+rVV10 single point (22 atoms, 72 k-points): 32 s on 16 vCPUs (AMD EPYC).", "Together these used 15 vCPU-minutes."]}}